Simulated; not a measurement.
{"material": "amorphous Nb₄₃Ta₃₀Ti₂₇ oxide", "nominal_atomic_percent": {"Nb": 12.78, "O": 70.28, "Ta": 8.92, "Ti": 8.02}, "how_its_cells_were_made": "The learned potential PET-MAD-S 1.6 cooled 6 melts of about 101 atoms (starting temperature 3900 to 4500 K) at 87 to 99 K/ps, with its pressure corrected to DFT's, to 45% of their starting temperature, and then to 300 K in a few ps. VASP, in r²SCAN+rVV10 without spin, then relaxed each glass's atoms and volume at 0 K. Springs kept the hot anions from pairing. So fast a quench leaves more disorder than a real glass has, and the composition may really crystallise or unmix.", "cell": "Number 5 of 6. One cell's values scatter about the glass's.", "atoms_in_the_cell": {"Nb": 13, "O": 71, "Ta": 9, "Ti": 8}, "structure": {"method": "A learned potential's quench, last relaxed in r²SCAN+rVV10 by our DFT code.", "cubic_cell_side_angstrom": 11.176, "positions_angstrom": {"Nb": [[3.84, 8.51, 9.77], [8.3, 2.67, 2.51], [5.27, 4.69, 1.56], [9.68, 7.95, 9.25], [7.9, 1.31, 6.01], [8.32, 5.43, 10.53], [3.43, 10.16, 1.31], [7.41, 7.64, 2.58], [10.59, 1.7, 10.9], [10.8, 5.1, 2.16], [3.05, 6.41, 6.76], [2.7, 0.49, 9.65], [5.16, 3.47, 10.02]], "O": [[9.18, 2.34, 0.84], [7.71, 10.63, 5.87], [9.33, 4.96, 0.84], [3.97, 0.25, 6.17], [3.95, 4.77, 2.92], [0.68, 6.25, 0.98], [3.8, 10.2, 8.66], [3.96, 0.49, 11.15], [2.94, 4.95, 8.3], [9.46, 6.46, 5.29], [1.91, 10.43, 5.52], [5.54, 4.08, 8.33], [4.72, 8.98, 0.3], [7.49, 7.62, 6.57], [6.44, 2.05, 6.79], [1.22, 6.41, 7.19], [0.13, 3.43, 10.6], [6.1, 8.03, 3.96], [7.25, 9.09, 1.5], [8.48, 8.65, 4.08], [5.3, 9.27, 6.31], [9.76, 3.74, 3.22], [10.27, 8.33, 7.58], [11.15, 8.75, 2.12], [0.03, 3.98, 5.24], [0.09, 6.18, 3.62], [4.28, 4.88, 11.17], [0.31, 7.84, 5.27], [7.24, 1.12, 1.95], [1.3, 1.04, 10.63], [10.43, 6.09, 9.84], [1.91, 11.02, 2.3], [2.18, 5.37, 5.16], [2.43, 2.44, 4.19], [10.51, 10.92, 7.01], [6.69, 4.6, 10.89], [8.07, 7.28, 11.1], [11.03, 8.57, 10.46], [9.16, 6.87, 2.54], [0.92, 3.79, 2.45], [10.16, 5.24, 7.28], [2.38, 9.82, 10.7], [3.12, 7.97, 5.65], [5.74, 8.03, 9.54], [10.71, 9.91, 4.3], [8.37, 9.29, 9.51], [10.55, 0.03, 0.92], [4.48, 5.23, 6.04], [5.09, 2.75, 1.09], [3.79, 7.7, 8.0], [2.56, 7.32, 10.46], [10.69, 1.27, 3.27], [3.5, 2.41, 9.5], [9.35, 2.17, 6.83], [8.31, 6.52, 8.7], [3.18, 2.94, 6.5], [6.58, 10.77, 10.8], [6.99, 3.9, 2.37], [8.0, 1.94, 4.32], [0.6, 3.27, 8.0], [10.16, 1.25, 9.21], [2.57, 8.51, 1.76], [6.19, 6.34, 1.87], [5.21, 3.24, 4.8], [8.95, 3.99, 9.36], [1.95, 1.03, 7.9], [0.63, 1.59, 5.7], [7.39, 4.69, 6.25], [6.19, 1.98, 10.2], [4.89, 10.97, 2.14], [1.64, 9.22, 7.61]], "Ta": [[6.91, 8.9, 5.45], [6.92, 8.93, 10.71], [1.19, 7.95, 0.52], [0.11, 5.8, 5.72], [3.42, 9.6, 6.68], [0.09, 10.74, 2.57], [3.51, 4.02, 4.61], [0.33, 9.49, 6.3], [5.83, 0.95, 0.77]], "Ti": [[10.24, 7.99, 3.76], [5.85, 3.85, 6.47], [10.94, 1.49, 7.38], [8.48, 6.03, 6.82], [10.64, 4.44, 9.09], [2.45, 3.29, 8.15], [0.37, 2.74, 3.97], [2.5, 1.23, 5.82]]}}, "density": {"method": "The volume that VASP's r²SCAN+rVV10 gave after the learned potential's quench.", "known_error": "It was 4% from the measured density (root mean square) in 45 oxide glasses and dense films.", "g_per_cm3": 5.18}, "thermal_conductivity": {"method": "Calculated by the harmonic theory of Allen and Feldman, in r²SCAN+rVV10 without spin, by our plane-wave PAW DFT code. That relaxed the cell's atoms again at its volume, to 0.003 eV/Å, and found its force constants by perturbation theory, at 500 eV and Γ. They were interpolated to 4×4×4 wavevectors, with the long-ranged forces of the Born charges. A mode's diffusivity sums its couplings to the others by the heat flux, and we gave that sum's delta function a Gaussian's standard deviation of 1.1 meV, which is four spacings of the lower half of the modes. The modes have Bose–Einstein statistics, and the structure is frozen at every temperature. Anharmonicity, the long free paths of sound waves, any electrons' heat and a film's interfaces are left out.", "known_error": "It usually reads low, and it failed its check on films. For about 55 bulk oxide glasses at room temperature, it gave a median 0.8 of the measured value, and 0.65 to 1.1 for eight in ten. About a quarter of those were measured as diffusivities, which we multiplied by our own heat capacities. For 19 oxide and nitride films the median was 0.8 too, but that range was 0.5 to 1.6, and it predicted the changes between one laboratory's films no better than assuming none. In–Zn and In–Ga–Zn oxides read 0.45 to 0.75, and no oxide of Hf or Zr could be checked. Other temperatures are nearly unchecked, and the cold values can be much lower still, as Si₃N₄'s was at 100 K.", "cautions": ["Some of these results are doubtful; see the notes after them."], "at_300_k_w_per_m_k": 0.753, "along_x_y_and_z_at_300_k_w_per_m_k": [0.742, 0.776, 0.74], "by_temperature_w_per_m_k": {"100 K": 0.379, "150 K": 0.521, "200 K": 0.624, "250 K": 0.698, "300 K": 0.753, "400 K": 0.823, "500 K": 0.864, "600 K": 0.889}, "notes_on_the_results": {"cautions": ["In this cell, some interpolated modes away from Γ are imaginary, and are left out."]}}, "dielectric_response": {"method": "Perturbation theory in r²SCAN+rVV10 by our DFT code, on a shifted 2×2×2 mesh, with the ions' part from the harmonic modes at Γ. One soft mode can dominate that part in a cell.", "known_error": "These weren't themselves checked against measurements. In 356 oxide cells both constants were a median 2% above those of a method in VASP, whose static constant erred by about 25% against measured oxides. That one was 1.6 to 1.8 times too high for five of nine films with much La or Zr, and only 0.4 to 0.6 of the four highest measured constants, those of Nb₂O₅, SrTa₂O₆, LaLuO₃ and a bismuth borate.", "electronic_dielectric_constant": 4.58, "static_dielectric_constant": 27.1, "mean_born_charges_e": {"Nb": 6.12, "O": -2.51, "Ta": 6.43, "Ti": 5.08}}, "run_times": ["r²SCAN+rVV10 relaxation, perturbation theory with a field and Allen–Feldman sums in our DFT code (101 atoms): 576 s on 16 vCPUs (AMD EPYC)."]}